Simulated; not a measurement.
{"formula": "La2RhIrAl4", "space_group": "Amm2", "property": "plasma frequency and Fermi velocity", "method": {"name": "r²SCAN", "program": "The DFT code and BoltzTraP2 26.3.1", "known_error": "In our tests on 28 metals, its plasma frequencies missed the measured ones by 13% in the median and were mostly too high, most of all in the magnets Fe and FeSn, at 1.7 and 2.6 times the measured."}, "notes": ["BoltzTraP2 interpolated the bands from 3640 irreducible k-points. The sums over the Fermi surface are at 300 K, without spin–orbit coupling. The plasma frequency is Drude's, unscreened. All electrons are taken to have one mean free path λ, which isn't calculated. Correlations that make electrons heavier are left out."], "values": {"plasma_frequency_eV": 3.65, "rms_fermi_velocity_1e5_m_per_s": 4.14, "resistivity_times_mean_free_path_1e-16_ohm_m2": 16.8, "lowest_plasma_frequency_eV": 3.3, "highest_plasma_frequency_eV": 4.0, "resistivity_times_mean_free_path_along_best_axis_1e-16_ohm_m2": 14.8, "resistivity_times_mean_free_path_along_worst_axis_1e-16_ohm_m2": 18.2}, "structure": {"cell": {"a": 7.289, "b": 4.252, "c": 10.746}, "sites": [["La", "2a", 0, 0, 0], ["La", "2b", 0.5, 0, 0.1076], ["Rh", "2a", 0, 0, 0.2639], ["Ir", "2b", 0.5, 0, 0.8382], ["Al", "4c", 0.192, 0, 0.7251], ["Al", "4c", 0.3084, 0, 0.3803]], "relaxed_in": "r²SCAN", "starting_structure": "a calculated one from the Open Quantum Materials Database"}, "ground_state": {"method": "r²SCAN", "program": "dft", "energy_above_hull_meV_per_atom": 1, "magnetic_order": "none"}, "notes_on_the_results": {"notes": ["The plasma frequency is 4.00 eV along b, 3.62 along a and 3.30 along c, with a root mean square of 3.65. On their own k-mesh, these sums have 0.62 states per eV and atom at the Fermi level.", "The resistivity times λ is 14.8 × 10⁻¹⁶ Ω m² along b, 17.7 along a and 18.2 along c, with a harmonic mean of 16.8."]}, "run_times": {"this_property": ["r²SCAN single point with band energies (8 atoms, 300 k-points, bands at 102 k-points): 23 s on 4 vCPUs (AMD EPYC).", "r²SCAN single point with band energies, 9 runs (8 atoms, 300 k-points): from 12 s (bands at 505 k-points) to 45 s (bands at 1,820 k-points) on 16 vCPUs (AMD EPYC), summing to 3.5 min.", "BoltzTraP2, band interpolation and Boltzmann transport, 4 runs (8 atoms, 5 bands): from 4 s (102 irreducible k-points) to 11 s (1,446 irreducible k-points) on 4 vCPUs (AMD EPYC), summing to 25 s.", "BoltzTraP2, band interpolation and Boltzmann transport (8 atoms, 5 bands, 3,640 irreducible k-points): 41 s on 32 vCPUs (Intel Xeon).", "Together these used 80 vCPU-minutes."]}}